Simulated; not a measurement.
{"formula": "IrO2", "space_group": "P4_2/mnm", "property": "magnetic ground state among collinear orders", "method": {"name": "r²SCAN", "program": "dft", "known_error": "On oxides and halides that come out as metals without a U in our tests, it told rightly whether a magnet has a net moment or is an antiferromagnet in 25 of 44, and gave moments to 32 of 38 that have no magnetic order. Its competing phases and elements may have used any of our builds. Put on one zero, their energies agreed within 0.13 meV per atom in nine of ten, but about one magnetic run in fifty ended in another state."}, "notes": ["The values leave out spin–orbit coupling."], "structure": {"cell": {"a": 4.487, "c": 3.162}, "sites": [["Ir", "2a", 0, 0, 0], ["O", "4f", 0.3086, 0.3086, 0]], "relaxed_in": "r²SCAN", "starting_structure": "a calculated one from the Open Quantum Materials Database"}, "values": {"magnetic_order": "none", "kind_of_order_is_decided_in_this_method": true, "net_moment_μB_per_formula_unit": 0.0}, "measured": ["Measurements find no magnetic order, at 2 K, from the magnetic susceptibility (quoted by Ming et al., arXiv:2605.07602, 2026)."], "ground_state": {"method": "r²SCAN", "program": "dft", "energy_above_hull_meV_per_atom": 0}, "notes_on_the_results": {"notes": ["The crystal's relaxation began in space group Pnnm with 6 atoms in the primitive cell, and ended within 0.03 Å of the higher symmetry of space group P4_2/mnm.", "No lower state came from starting with parallel or opposed spins."]}}